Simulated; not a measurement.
{"formula": "C10H10N2", "space_group": "Fdd2", "property": "refractive index and optical absorption", "method": {"name": "r²SCAN+rVV10 by independent particles, moved to HSE06's gap, without excitons, local fields, phonons or spin–orbit coupling", "program": "dft", "known_error": "In our tests on three crystals of molecules or rare-gas atoms the refractive index was 6 to 9% too high, partly because their relaxed cells are denser than the measured ones."}, "notes": ["Local fields, which are strong in a molecule or a molecular ion, would lower the index most along its bonds, and can halve the birefringence.", "The onsets rest on HSE06's gap, which is too narrow in such crystals, and leave out excitons, which lower a real edge and so take back much of that error, or reverse it. In our two tests, that gap lay 0.3 and 0.4 eV above the measured edge of absorption.", "Coordinates of k are in the reciprocal axes of the conventional cell.", "The remaining notes are on the crystal's structure and ground state.", "In a crystal of molecules, the gap in r²SCAN+rVV10 was typically 35 to 45% narrower than by G₀W₀ in our tests."], "values": {"refractive_index_at_long_wavelengths": 1.84, "electronic_permittivity": 3.38, "refractive_index_at_589_nm": 1.91, "refractive_index_at_589_nm_by_polarisation": {"along a": 1.55, "along b": 2.21, "along c": 1.9}, "birefringence_at_long_wavelengths": 0.557, "birefringence_at_589_nm": 0.66, "abbe_number": 16, "onset_of_direct_absorption_at_1_per_μm_eV": 4.19, "onset_above_band_gap_eV": 0.21, "onset_of_direct_absorption_at_10_per_μm_eV": 4.24, "direct_absorption_at_589_nm_per_μm": 0, "efficiency_of_an_ideal_solar_cell_0.5_μm_thick_by_direct_absorption_percent": 0.0}, "structure": {"cell": {"a": 13.01, "b": 19.165, "c": 6.258}, "sites": [["C", "8a", 0, 0, 0], ["C", "8a", 0, 0, 0.2273], ["C", "16b", 0.011, 0.0644, 0.3342], ["C", "16b", 0.0202, 0.1194, 0.9887], ["C", "16b", 0.0205, 0.1238, 0.2147], ["C", "16b", 0.0273, 0.185, 0.8602], ["H", "16b", 0.0118, 0.0652, 0.5081], ["H", "16b", 0.0288, 0.1744, 0.2897], ["H", "16b", 0.0449, 0.2861, 0.3758], ["H", "16b", 0.0397, 0.1733, 0.6918], ["H", "16b", 0.0893, 0.2185, 0.9186], ["N", "16b", 0.011, 0.0596, 0.8849]], "relaxed_in": "r²SCAN+rVV10", "starting_structure": "a measured one from the Crystallography Open Database"}, "ground_state": {"method": "r²SCAN+rVV10", "program": "dft", "energy_above_hull_meV_per_atom": 147, "magnetic_order": "none"}, "notes_on_the_results": {"notes": ["Every transition is moved up by 0.74 eV, which makes the least direct gap 3.98 eV, as in HSE06. That is also its band gap.", "The transition across r²SCAN+rVV10's least direct gap, at a point near k = (0.04, 0.02, 0.48), is forbidden or nearly so: its Kane energy 2|p|²/m is under 0.01 eV. The first transition at that point whose mean Kane energy is 1 eV or more lies 0.62 eV higher.", "Some polarisation reaches 1 per μm at 4.18 eV, and at 4.30 eV all of them do, a spread of 0.12 eV. By axis, it is first reached at 4.30 eV along a, 4.18 eV along b and 4.22 eV along c.", "Up to 11 eV, the mean ε₂, smoothed by 0.1 eV, has peaks of 7.3 at 4.5 eV, 5.0 at 5.9 eV and 2.5 at 8.1 eV."]}, "run_times": {"this_property": ["HSE06 single point with band energies (44 atoms, 12 k-points, bands at 5 k-points): 39 s on 16 vCPUs (Intel Xeon).", "r²SCAN+rVV10 single point with independent-particle optics (44 atoms, 75 k-points, 160 bands, k·p interpolation between the k-points): 32 s on 16 vCPUs (Intel Xeon).", "r²SCAN+rVV10 single point with independent-particle optics (44 atoms, 75 k-points, 1 k-point for the optics, 60 empty bands): 37 s on 16 vCPUs (Intel Xeon).", "Together these used 29 vCPU-minutes."]}}